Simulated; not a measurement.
{"formula": "Sr5PtAu", "space_group": "P2_1/m", "property": "relaxed structure and formation energy", "method": {"name": "r²SCAN", "program": "our DFT code", "known_error": "On alloys and other crystals with few anions or none in our tests, it missed measured formation enthalpies by 0.05 eV per atom and volumes by 1.5% on average. Its competing phases and elements may have used any of our builds. Put on one zero, their energies agreed within 0.13 meV per atom in nine of ten, but about one magnetic run in fifty ended in another state."}, "notes": ["A learned potential took the relaxation's first steps, and DFT finished it. No distortion of lower symmetry was looked for, except any that an order of spins or orbitals brings, so the crystal may be unstable against one.", "The values with spin–orbit coupling rest on a further run, with no atom moved. All the others leave it out. In our tests on six compounds, our DFT code and VASP differed by 0.01 eV per atom on average in the coupling's effect on the formation energy.", "The hull is built from a list of measured and predicted phases of these elements, in the same method. Most of those were relaxed by a learned potential and then loosely by DFT, which in a few left the potential's cell as it was.", "In our tests the cohesive energies of 22 transition metals missed by 0.4 eV per atom on average, and a compound carries its elements' errors in proportion.", "The states at the Fermi level are averaged over about 0.1 eV.", "A label such as Sr1 counts that element's sites, in the structure's order.", "The formation energy is relative to fcc Sr (ferromagnetic in r²SCAN, unlike the real metal; the moments lower that metal by about 8 meV per Sr atom), fcc Pt and fcc Au.", "Our list of phases has no other structure of this formula, so none was compared."], "values": {"formation_energy_eV_per_atom": -0.531, "energy_above_hull_meV_per_atom": 48, "cohesive_energy_eV_per_atom": 3.11, "band_gap_eV": 0.0, "states_at_fermi_level_per_eV_per_atom": 0.72, "unenhanced_sommerfeld_coefficient_mJ_per_K2_per_mol_of_atoms": 1.7, "density_g_per_cm3": 5.04, "volume_Å3_per_atom": 39.04, "magnetic_order": "none", "formation_energy_with_spin_orbit_eV_per_atom": -0.515, "band_gap_with_spin_orbit_eV": 0.0, "states_at_fermi_level_with_spin_orbit_per_eV_per_atom": 0.72, "dimensions_of_bonding": 3, "is_polar": false, "nearest_neighbours_Å": {"Sr–Pt": 3.05, "Sr–Au": 3.16}, "neighbours": {"Sr1": "1 Pt at 3.23 Å, 2 Au at 3.28 Å and 3 Sr (1 at 3.67 and 2 at 3.89 Å)", "Sr2": "2 Pt at 3.06 Å (96° apart), 1 Au at 3.82 Å and 7 Sr (1 at 3.89, 2 at 4.05 and 4 at 4.07 Å)", "Sr3": "1 Pt at 3.18 Å, 2 Au at 3.40 Å and 5 Sr (1 at 3.67, 2 at 4.07 and 2 at 4.12 Å)", "Sr4": "3 Pt (2 at 3.05 and 1 at 3.18 Å) and 5 Sr (2 at 3.77 and 3 at 3.89 Å)", "Sr5": "3 Au (2 at 3.16 and 1 at 3.30 Å) and 7 Sr (2 at 3.83, 2 at 4.05 and 3 at 4.12 Å)", "Pt": "7 Sr at 3.05 to 3.23 Å", "Au": "8 Sr (7 at 3.16 to 3.40 and 1 at 3.82 Å)"}, "lowest_mixture_of_other_formulas": [{"formula": "Sr3Pt", "space_group": "P6_322", "share_of_atoms": 0.571, "formation_energy_eV_per_atom": -0.571, "structure_is_from": "OQMD"}, {"formula": "Sr2Au", "space_group": "Pbca", "share_of_atoms": 0.429, "formation_energy_eV_per_atom": -0.59, "structure_is_by_analogy": true}], "energy_above_that_mixture_meV_per_atom": 48}, "structure": {"cell": {"a": 8.583, "b": 4.531, "c": 14.069, "beta": 92.39}, "sites": [["Sr", "2e", 0.0661, 0.25, 0.1704], ["Sr", "2e", 0.3451, 0.25, 0.7798], ["Sr", "2e", 0.3568, 0.25, 0.3695], ["Sr", "2e", 0.671, 0.25, 0.9803], ["Sr", "2e", 0.8578, 0.25, 0.4291], ["Pt", "2e", 0.4396, 0.25, 0.1512], ["Au", "2e", 0.9372, 0.25, 0.6606]], "relaxed_in": "r²SCAN", "before_relaxation": {"source": "a calculated one from the Alexandria database", "space_group": "P2_1/m", "cell": {"a": 8.571, "b": 4.521, "c": 14.188, "beta": 92.66}, "sites": [["Sr", "2e", 0.0658, 0.25, 0.1696], ["Sr", "2e", 0.3437, 0.25, 0.7797], ["Sr", "2e", 0.3596, 0.25, 0.3704], ["Sr", "2e", 0.6722, 0.25, 0.9824], ["Sr", "2e", 0.8562, 0.25, 0.4287], ["Pt", "2e", 0.4377, 0.25, 0.1516], ["Au", "2e", 0.9349, 0.25, 0.6605]]}}, "notes_on_the_results": {"notes": ["No lower state came from starting with parallel or opposed spins."]}, "run_times": {"relaxation_and_ground_state": ["The learned potential PET-MAD, first guess at the structure, which DFT may not use (14 atoms): 14 s on 4 vCPUs (AMD EPYC).", "Our DFT code, r²SCAN single point, 2 runs (14 atoms): 16 s (60 k-points, light settings) and 99 s (24 k-points, spin-polarised) on 4 vCPUs (AMD EPYC).", "Our DFT code, r²SCAN single point, 9 runs (14 atoms, 60 k-points, spin-polarised, light settings): 15 to 47 s each on 16 vCPUs (AMD EPYC), summing to 4.1 min.", "Our DFT code, r²SCAN relaxation, 2 runs (14 atoms): 29 s (162 k-points, 3 steps) and 48 s (72 k-points, 6 steps) on 16 vCPUs.", "Our DFT code, r²SCAN single point with band energies (14 atoms, 100 k-points, bands at 150 k-points): 21 s on 16 vCPUs (Intel Xeon).", "Our DFT code, r²SCAN single point with density of states (14 atoms, 32 k-points, 256-point k-mesh for the density of states): 22 s on 16 vCPUs (AMD EPYC).", "Our DFT code, r²SCAN+SOC single point with density of states (14 atoms, 32 k-points, 256-point k-mesh for the density of states): 79 s on 16 vCPUs (Intel Xeon).", "Together these used 2.1 vCPU-hours."]}}